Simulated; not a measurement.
{"formula": "CoNi14Cu", "space_group": "Amm2", "property": "orbital make-up of the electronic states", "method": {"name": "r²SCAN, with Löwdin's projections of the states", "program": "our DFT code", "known_error": "In our tests on 61 crystals, our DFT code and VASP agreed within 0.05 eV on a centre and 1 point on a share nine times in ten, but another choice of orbitals often changes a share by 10 to 60% of itself, and typically moves a centre by 0.1 eV, or by 0.3 for an early metal's d and 0.7 for a metal's p."}, "notes": ["Our DFT code projects the states on free atoms' orbitals, made orthogonal by Löwdin's method, and our own script averages over energy, so counts and shares are approximate.", "A shell's centre is the mean energy of the middle 80% of its filled states, over all its element's atoms, and its marks are the means around their 10% and 90% points. Its count includes its share of the bonds, so a formally empty shell has one too.", "Energies are from the Fermi level, and states are counted down to −12 eV. A shell may have gaps between its marks, so its centre is a mean and needn't be a level. Weight in a distant band can pull a mark far out, and the centre too.", "Densities of states are of both spins, and are converged to about 5%, except beside narrow peaks and in dips. Those at the Fermi level are averaged over about 0.1 eV, so beside a steep edge they take in its tail.", "The rest of the states lies in shells that aren't named, such as most elements' outer s, or in no orbital, as between the atoms. Most metals' empty p shells aren't projected on, so their neighbours' counts and shares take in part of that weight.", "The remaining notes are on the crystal's structure and ground state.", "r²SCAN puts the magnetic metals Cr, Fe and Co too low in energy beside many of their compounds, so one that has been made can seem unstable, most of all where that element is among its competing phases.", "r²SCAN can give a metal moments that are too large, or that the real one lacks, and can choose the wrong order."], "values": {"filled_shells": {"Co 3d": {"electrons_per_atom": 7.7, "centre_eV": -3.02, "lower_mark_eV": -5.0, "upper_mark_eV": -0.9}, "Ni 3d": {"electrons_per_atom": 8.8, "centre_eV": -2.33, "lower_mark_eV": -4.4, "upper_mark_eV": -0.7}, "Cu 3d": {"electrons_per_atom": 9.7, "centre_eV": -3.21, "lower_mark_eV": -4.7, "upper_mark_eV": -1.4}}, "states_at_the_fermi_level_per_eV_per_atom": 1.14, "mean_states_per_eV_per_atom_in_ranges_from_the_fermi_level": {"−1.5 to 0 eV": 1.74, "−0.3 to 0 eV": 1.13, "0 to 0.3 eV": 1.17, "0 to 1.5 eV": 0.7}, "shares_at_the_fermi_level_percent": {"Ni 3d": 85, "Co 3d": 5, "Cu 3d": 1, "the rest": 8}, "states_at_the_fermi_level_per_eV_per_atom_of_its_element": {"Co 3d": 0.86, "Ni 3d": 1.11, "Cu 3d": 0.26}}, "structure": {"cell": {"a": 8.073, "b": 4.941, "c": 8.514}, "sites": [["Co", "2a", 0, 0, 0], ["Ni", "2b", 0.5, 0, 0.1639], ["Ni", "2b", 0.5, 0, 0.6634], ["Ni", "4c", 0.2488, 0, 0.8324], ["Ni", "4c", 0.251, 0, 0.3311], ["Ni", "4d", 0, 0.2489, 0.7491], ["Ni", "4e", 0.5, 0.2495, 0.9134], ["Ni", "8f", 0.2501, 0.2495, 0.0817], ["Cu", "2a", 0, 0, 0.4987]], "relaxed_in": "r²SCAN", "starting_structure": "a calculated one from the Alexandria database"}, "ground_state": {"method": "r²SCAN", "program": "our DFT code", "energy_above_hull_meV_per_atom": 37, "magnetic_order": "ferromagnetic"}, "notes_on_the_results": {"notes": ["Within 1.5 eV of the Fermi level the density of states, per eV and atom and averaged over about 0.1 eV, is highest (3.00) at −1.10 eV. Within 1.5 eV of the Fermi level it is lowest (0.29) at the upper end of that range."]}, "run_times": {"this_property": ["Our DFT code, r²SCAN single point with density of states (16 atoms, 320 k-points, 1,800-point k-mesh for the density of states, spin-polarised): 8.8 min on 16 vCPUs (Intel Xeon)."]}}